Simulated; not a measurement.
{"material": "amorphous Si₉Se₇₃Te₁₈", "family": "selector and phase-change alloys", "design": {"base": "Se", "second": "Te", "second_percent": 18, "third": "Si", "third_percent": 9, "fourth": null, "fourth_percent": 0}, "nominal_atomic_percent": {"Se": 73.0, "Si": 9.0, "Te": 18.0}, "method": "One cell of this glass, which learned potentials quenched from the melt and DFT then relaxed. One cell's values scatter about the glass's. The melts were cooled under a load, which was chosen to bring six trial glasses near their measured densities. So fast a quench leaves more disorder than a real glass has, and the composition may really crystallise or unmix. VASP then calculated the cells in r²SCAN+rVV10 at one k-point, without spin. A cell counts as relaxed if no force is over 0.15 eV/Å. A learned potential proposes how the ions follow a strain or a field, and directions in which it slides are pinned. That can leave one cell's modulus a fifth too high. The moduli are Voigt's averages, an upper bound. Neighbours are counted within 0.4 Å of the sum of their covalent radii but not across four-membered rings, and their means are over the atoms. The mean bond length averages each kind of bond's median. The formation energy is from the elements' crystals and molecules, whose runs had their own cutoff and k-meshes, with no correction. The electrons' responses are plain r²SCAN's. The spectrum is of independent electrons on a finer mesh, with the empty bands raised by HSE06's shift. Tauc's line is fitted where α is 100,000 to 400,000 per cm. The index is at 1550 nm, from that spectrum alone. The index leaves out the defects' absorption, below the Tauc gap or under 0.25 eV in r²SCAN. A nearly gapless cell's index can be a fifth from the others'.", "check_against_measurements": {"summary": "Against measurements on chalcogenide films and glasses, this method's mean error, and its root-mean-square error in a change, were: density 3% low and 4% (32 cases, and 1 with no value); Young's modulus 14% low and 20% (32 cases); index 7% high and 11% (18 cases); dielectric constant κ 4% high and 24% (8 cases, and 2 with no value); Tauc gap 22% low and 29% (27 cases). Over amorphous materials of all sorts, they were 1% high and 2% for 50 bond lengths, and 1% high and 13% for 53 coordination numbers. Between like materials the Tauc gap did no better than predicting no change. There were too few cases to judge dielectric constant κ. No formation energy or thermal conductivity was compared.", "properties": {"density": {"bar": "met", "least_change_taken_as_resolved": "10%"}, "Young's modulus": {"bar": "missed, with an error in a change of 20%, against a bar of 13% and 44% for predicting no change", "least_change_taken_as_resolved": "22%"}, "refractive index": {"bar": "missed, with an error in a change of 11%, against a bar of 3.5% and 22% for predicting no change", "least_change_taken_as_resolved": "13%"}, "mean bond length": {"bar": "missed, with an error in a change of 2.7% among films, against a bar of 2% and 22% for predicting no change", "least_change_taken_as_resolved": "4%"}, "mean coordination number": {"bar": "missed, with an error in a change of 13% (15% among films), against a bar of 10% and 69% for predicting no change", "least_change_taken_as_resolved": "17%"}}, "failed": {"Tauc gap, between like materials": "an error in a change of 29%, against a bar of 9% and 24% for predicting no change"}}, "atoms_in_the_cell": {"Se": 73, "Si": 9, "Te": 18}, "density_g_per_cm3": 4.488, "youngs_modulus_gpa": 16.698, "mean_coordination": 2.26, "mean_bond_length_angstrom": 2.436, "formation_energy_ev_per_atom": -0.029, "static_dielectric_constant": 14.176, "refractive_index": 3.155, "tauc_gap_ev": 1.124, "bulk_modulus_gpa": 13.245, "shear_modulus_gpa": 6.473, "electronic_dielectric_constant": 9.303, "hse06_gap_between_levels_at_gamma_ev": 1.092, "failures": [], "structure_from_the_learned_potential": {"cubic_cell_side_angstrom": 14.594, "positions_angstrom": {"Se": [[6.462, 13.547, 1.079], [3.784, 8.171, 4.693], [8.987, 4.484, 13.642], [0.883, 1.092, 2.075], [9.462, 13.954, 5.544], [1.001, 7.049, 7.211], [6.186, 11.268, 5.805], [7.405, 7.31, 5.154], [0.157, 0.389, 10.963], [2.349, 3.344, 12.1], [1.89, 7.553, 12.344], [12.491, 4.997, 5.583], [12.574, 3.909, 14.272], [3.198, 4.32, 14.115], [0.684, 10.726, 10.713], [12.122, 1.748, 3.313], [7.989, 10.227, 0.744], [4.29, 10.15, 11.531], [5.145, 8.105, 8.127], [1.771, 10.955, 6.756], [0.078, 6.352, 0.487], [13.016, 6.396, 11.608], [0.063, 0.734, 14.489], [6.133, 2.122, 7.238], [11.532, 9.286, 2.634], [11.308, 13.402, 0.514], [8.827, 1.441, 2.447], [7.494, 10.503, 9.291], [13.098, 7.751, 3.658], [5.28, 2.803, 1.717], [1.332, 5.918, 3.619], [9.086, 11.972, 10.116], [7.359, 0.901, 11.07], [3.488, 4.765, 8.551], [0.981, 9.576, 2.658], [2.766, 10.119, 9.742], [4.954, 5.771, 11.314], [7.486, 10.78, 3.903], [6.162, 3.256, 11.224], [13.268, 9.488, 13.501], [9.94, 7.43, 11.764], [9.333, 3.116, 5.628], [11.935, 11.086, 5.718], [3.533, 4.611, 6.172], [13.895, 9.235, 9.364], [9.753, 7.035, 5.579], [1.975, 12.723, 12.558], [8.895, 8.832, 8.212], [5.445, 1.979, 3.834], [5.468, 12.188, 11.218], [3.257, 11.528, 14.172], [0.558, 12.835, 5.956], [6.869, 6.87, 13.885], [6.023, 10.744, 1.929], [7.359, 5.392, 8.375], [10.496, 4.933, 2.511], [13.554, 4.173, 12.167], [8.159, 4.749, 2.207], [2.73, 11.173, 3.132], [0.464, 14.142, 7.968], [3.548, 0.634, 10.045], [4.54, 0.638, 13.406], [3.753, 7.357, 1.085], [2.576, 12.788, 1.502], [9.36, 5.182, 11.406], [11.292, 1.497, 10.159], [9.104, 11.572, 12.496], [12.511, 12.587, 8.613], [10.577, 2.765, 13.895], [14.187, 2.813, 2.981], [3.587, 12.266, 7.576], [13.591, 13.234, 14.487], [11.921, 10.5, 9.558]], "Si": [[7.215, 7.467, 7.423], [2.414, 7.805, 2.882], [2.219, 6.381, 14.262], [14.321, 7.524, 13.133], [4.227, 2.122, 11.656], [10.389, 4.976, 4.764], [5.287, 6.028, 9.148], [2.415, 6.526, 5.534], [3.874, 13.764, 11.771]], "Te": [[3.649, 13.946, 5.635], [8.148, 7.681, 1.431], [9.701, 14.015, 13.194], [12.723, 0.046, 5.083], [12.58, 13.876, 10.932], [0.048, 3.47, 8.508], [6.333, 14.15, 6.324], [9.323, 11.54, 6.231], [8.424, 13.482, 2.998], [12.146, 3.168, 7.492], [7.243, 1.356, 0.501], [12.411, 12.271, 3.532], [6.802, 3.693, 5.343], [11.215, 8.388, 0.236], [8.947, 1.246, 9.139], [1.551, 1.687, 6.977], [13.767, 8.659, 6.141], [7.572, 8.423, 12.015]]}}, "structure_relaxed_by_dft": {"cubic_cell_side_angstrom": 14.544, "positions_angstrom": {"Se": [[6.427, 13.52, 1.208], [3.617, 8.191, 4.743], [9.09, 4.53, 13.32], [0.639, 0.952, 2.209], [9.203, 13.913, 5.158], [0.708, 6.845, 7.056], [5.976, 11.327, 5.588], [7.136, 7.169, 4.978], [0.102, 0.418, 11.119], [2.382, 3.331, 12.167], [2.054, 7.494, 12.245], [12.399, 4.919, 5.567], [12.645, 3.854, 14.162], [3.258, 4.324, 14.153], [0.684, 10.681, 10.582], [11.897, 1.738, 3.721], [8.3, 10.264, 0.691], [4.303, 10.132, 11.495], [5.17, 8.136, 8.1], [1.832, 10.9, 6.807], [0.161, 6.414, 0.436], [13.077, 6.415, 11.506], [14.464, 0.639, 14.51], [6.009, 2.17, 7.482], [11.706, 9.359, 2.542], [11.334, 13.071, 0.521], [9.03, 1.321, 2.32], [7.554, 10.313, 9.191], [12.472, 7.512, 3.929], [5.315, 2.842, 1.932], [1.325, 5.846, 3.493], [9.014, 11.84, 10.134], [7.393, 0.869, 11.19], [3.423, 4.813, 8.559], [0.929, 9.52, 2.488], [2.78, 9.957, 9.678], [5.018, 5.751, 11.289], [7.478, 10.804, 3.882], [6.213, 3.256, 11.279], [13.384, 9.534, 13.336], [9.994, 7.595, 11.626], [9.168, 3.339, 5.707], [11.738, 10.989, 5.663], [3.409, 4.586, 6.179], [13.855, 9.254, 9.159], [9.58, 7.243, 4.845], [1.985, 12.667, 12.582], [8.937, 8.768, 7.867], [5.636, 1.706, 3.941], [5.385, 12.172, 11.019], [3.371, 11.486, 14.15], [0.542, 12.783, 6.163], [6.883, 6.919, 13.796], [6.238, 10.868, 1.63], [7.272, 5.352, 8.232], [10.576, 4.611, 2.414], [13.612, 4.189, 12.064], [8.269, 4.823, 1.984], [2.573, 11.111, 3.193], [0.549, 14.124, 8.195], [3.559, 0.667, 10.069], [4.547, 0.611, 13.436], [3.847, 7.374, 1.119], [2.645, 12.726, 1.533], [9.479, 5.351, 11.132], [11.249, 1.489, 10.166], [8.771, 11.324, 12.605], [12.393, 12.561, 8.606], [10.631, 2.775, 13.619], [13.947, 2.715, 3.099], [3.646, 12.177, 7.639], [13.62, 13.003, 14.461], [11.852, 10.464, 9.555]], "Si": [[7.161, 7.423, 7.223], [2.384, 7.781, 2.836], [2.331, 6.413, 14.222], [14.419, 7.541, 12.996], [4.262, 2.128, 11.696], [10.317, 5.043, 4.645], [5.251, 6.046, 9.109], [2.279, 6.472, 5.463], [3.857, 13.72, 11.777]], "Te": [[3.483, 13.917, 5.718], [8.25, 7.519, 1.367], [9.676, 13.752, 13.21], [12.608, 0.219, 5.611], [12.517, 13.788, 10.957], [14.53, 3.447, 8.575], [6.134, 14.272, 6.474], [9.156, 11.594, 6.145], [8.649, 13.287, 2.649], [12.029, 3.172, 7.547], [7.199, 1.566, 0.599], [12.476, 12.53, 3.836], [6.586, 3.657, 5.467], [11.413, 8.453, 0.189], [8.945, 1.12, 9.21], [1.588, 1.718, 7.117], [13.64, 8.631, 6.072], [7.58, 8.452, 11.871]]}}, "run_times": ["melt and quench on a learned NEP in LAMMPS, and an anneal on PET-MAD-S 1.6, 6 runs (100 atoms): 838 to 1,277 s each on 4 vCPUs (AMD EPYC, Intel Xeon).", "r²SCAN+rVV10 relaxation in VASP, 6 runs (100 atoms): 1,126 to 2,092 s each on 16 vCPUs (AMD EPYC).", "r²SCAN response to a field in VASP, with no result: 135 s on 16 vCPUs (AMD EPYC).", "r²SCAN+rVV10 elastic constants in VASP, 6 runs (100 atoms): 929 to 1,348 s each on 16 vCPUs (AMD EPYC, Intel Xeon).", "HSE06 levels in VASP, 4 runs (100 atoms): 157 to 269 s each on 16 vCPUs (AMD EPYC, Intel Xeon).", "r²SCAN optical spectrum in VASP, 4 runs (100 atoms): 393 to 1,056 s each on 16 vCPUs (AMD EPYC, Intel Xeon).", "r²SCAN response to a field in VASP, 3 runs (100 atoms): 2,500 to 3,457 s each on 16 vCPUs (AMD EPYC).", "r²SCAN+rVV10 force constants in VASP, 3 runs (100 atoms): 839 to 1,420 s each on 16 vCPUs (AMD EPYC, Intel Xeon)."]}